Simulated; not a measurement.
{"formula": "MgSiO3", "space_group": "R-3", "property": "Seebeck coefficient against doping and temperature", "of": {"carriers": "holes"}, "method": {"name": "Boltzmann equation at a constant relaxation time, on HSE06's bands with spin–orbit coupling, as our own script fitted them to its levels and r²SCAN's", "program": "The DFT code and BoltzTraP2 26.3.1", "known_error": "In our only tests with gaps over 1 eV in r²SCAN, on three oxides and TiCoSb, whose gaps reach 2.2 eV, it fell short of all 14 measured coefficients, typically by a third."}, "notes": ["BoltzTraP2 interpolated the bands from 305 k-points that symmetry leaves distinct, and misses further points near the edges by about 2 meV.", "Each mass is that of one parabolic band with as many holes and the same conductivity or Seebeck coefficient.", "The values without an axis are for grains of all orientations side by side.", "While one sign of carrier conducts, the coefficient depends on how the relaxation time changes with energy, and not on its length. The second set of values has scattering in proportion to the density of states, which in doped crystals missed measurements by more, nearly always falling short, and sometimes had the wrong sign.", "Doping only moves the Fermi level in the static crystal's bands, which is crude at 10²¹ per cm³. Phonon drag and polarons are left out, and whether the crystal can be so doped or so heated isn't calculated.", "The remaining notes are on the crystal's structure and ground state.", "The gap in r²SCAN is typically 20 to 30% too narrow, by our tests."], "caution": "Some of these results are doubtful; see the notes after them.", "values": {"net_doping_per_cm3": [1e+18, 1e+19, 1e+20, 1e+21], "seebeck_coefficient_microvolt_per_K": {"300 K": [778, 580, 383, 199], "600 K": [866, 668, 470, 274], "900 K": [903, 705, 507, 309]}, "seebeck_coefficient_with_scattering_by_density_of_states_microvolt_per_K": {"300 K": [717, 519, 323, 142], "600 K": [820, 621, 424, 232], "900 K": [872, 673, 475, 280]}, "seebeck_coefficient_by_axis_microvolt_per_K": {"a": {"300 K": [803, 604, 408, 225], "600 K": [889, 691, 493, 296], "900 K": [923, 724, 526, 328]}, "c": {"300 K": [762, 564, 366, 179], "600 K": [843, 645, 447, 251], "900 K": [879, 681, 483, 285]}}, "conductivity_over_relaxation_time_1e18_per_ohm_m_s": {"300 K": [0.0076, 0.076, 0.76, 7.0], "600 K": [0.006, 0.06, 0.6, 5.8], "900 K": [0.005, 0.05, 0.5, 4.9]}, "conductivity_over_relaxation_time_by_axis_1e18_per_ohm_m_s": {"a": {"300 K": [0.0047, 0.047, 0.47, 4.5], "600 K": [0.0045, 0.045, 0.45, 4.5], "900 K": [0.0042, 0.042, 0.42, 4.1]}, "c": {"300 K": [0.014, 0.14, 1.3, 12], "600 K": [0.009, 0.09, 0.89, 8.5], "900 K": [0.0067, 0.067, 0.67, 6.5]}}, "fermi_level_below_the_valence_band_top_eV": {"300 K": [-0.17, -0.11, -0.05, 0.01], "600 K": [-0.41, -0.29, -0.17, -0.04], "900 K": [-0.66, -0.48, -0.3, -0.12]}, "conductivity_mass_in_electron_masses": {"300 K": [3.7, 3.7, 3.7, 4.0], "600 K": [4.7, 4.7, 4.7, 4.8], "900 K": [5.6, 5.6, 5.6, 5.7]}, "seebeck_mass_in_electron_masses": {"300 K": [9.1, 9.1, 9.1, 9.5], "600 K": [9.0, 9.0, 9.0, 8.9], "900 K": [8.0, 8.0, 8.0, 7.9]}, "highest_power_factor_over_relaxation_time_1e10_W_per_m_K2_s": {"300 K": 28, "600 K": 44, "900 K": 47}, "doping_at_that_power_factor_per_cm3": {"300 K": 1e+21, "600 K": 1e+21, "900 K": 1e+21}, "seebeck_coefficient_at_that_power_factor_microvolt_per_K": {"300 K": 199, "600 K": 274, "900 K": 309}, "gap_of_these_bands_eV": 8.14}, "structure": {"cell": {"a": 4.731, "c": 13.562}, "sites": [["Mg", "6c", 0, 0, 0.1404], ["Si", "6c", 0, 0, 0.3422], ["O", "18f", 0.0113, 0.3807, 0.9264]], "relaxed_in": "r²SCAN", "starting_structure": "a calculated one from the Materials Project"}, "ground_state": {"method": "r²SCAN", "program": "dft", "energy_above_hull_meV_per_atom": 109, "magnetic_order": "none"}, "notes_on_the_results": {"notes": ["The bands are r²SCAN's, corrected by a fit to HSE06's own levels at 62 k-points. Near the edges the fit misses a point that is left out of it by about 3 meV, on average.", "The bands have a gap of 8.14 eV, against a gap of 7.10 eV in r²SCAN with spin–orbit coupling.", "Within 0.3 eV of their top, the valence bands have maxima at a point near k = (0.08, 0.16, 0.05) (one valley) and at a point near k = (0.24, −0.13, 0.18) (6 valleys, 0.09 eV lower). Here k is in the reciprocal axes of the conventional cell. Valleys with a barrier of under 15 meV between them count as one.", "The highest power factor is sought among the dopings of 10¹⁷ to 10²¹ per cm³ that give the coefficient the carriers' own sign, and leave the Fermi level within 0.5 eV of the gap. At 300, 600 and 900 K it is still rising at one of those limits.", "The remaining notes are on the crystal's structure and ground state.", "The crystal lies 109 meV per atom above another structure of this formula, a measured one (COD 1548551) in space group P2_1/c."]}, "run_times": {"this_property": ["r²SCAN+SOC single point with band energies, 4 runs (10 atoms, 100 k-points): from 5 s (bands at 22 k-points) to 16 s (bands at 205 k-points) on 16 vCPUs (AMD EPYC), summing to 40 s.", "r²SCAN+SOC single point with band energies (10 atoms, 100 k-points, bands at 14 k-points): 11 s on 4 vCPUs (AMD EPYC).", "Gaussian-process model of a hybrid's correction to the bands, 3 runs: 1 to 2 s each on 4 vCPUs (Intel Xeon), summing to 5 s.", "HSE06+SOC single point with band energies, 2 runs (10 atoms, 4×4×4 k-mesh, light settings): 35 s (bands at 20 k-points) and 57 s (bands at 28 k-points) on 16 vCPUs (AMD EPYC).", "BoltzTraP2, band interpolation and Boltzmann transport (10 atoms, 8 bands, 305 irreducible k-points): 9 s on 4 vCPUs (Intel Xeon).", "BoltzTraP2, band interpolation and search for valleys (10 atoms, 8 bands, 305 irreducible k-points): 4 s on 4 vCPUs (Intel Xeon).", "Together these used 37 vCPU-minutes."]}}